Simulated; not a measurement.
{"formula": "SmCuSb2", "space_group": "P4/nmm", "property": "Mössbauer parameters", "of": {"nucleus": "121Sb"}, "method": {"name": "r²SCAN", "program": "our DFT code", "known_error": "In our tests its isomer shifts missed 16 measured ones by 0.5 mm/s on average, and its quadrupole couplings missed 83 measured ones of various elements, three of them Sb's, by 10% in the median."}, "notes": ["The parameters are for atoms at rest. Velocities are for the γ ray of 37.13 keV. The coupling is eQVzz, for the ground level's tabulated quadrupole moment Q of −543 mb (Stone, IAEA, INDC(NDS)-0833, 2021). A site's number counts its element's sites in the structure's order.", "The isomer shift is against InSb, from the density at the nucleus by a straight line that is fitted to the measured shifts of 16 sites. In our tests that line put InSb itself at +0.47 mm/s, and not at zero. How well it ranks similar crystals hasn't been tested. Any hyperfine field from the 4f moments of Sm is left out.", "Spin–orbit coupling is left out, which can move the gradients at and beside Sb. In our tests it moved some heavy elements' by next to nothing, and Bi's in Bi₂Se₃ by over half.", "The remaining notes are on the crystal's structure and ground state.", "Sm is calculated as trivalent, with its 4f electrons held in the core, so their moment and levels are left out. Its PAW file is pslibrary's, regenerated with an added f projector that was set by agreement with VASP.", "The ground state's values with spin–orbit coupling are our DFT code's without it, plus the changes that VASP finds in r²SCAN, since our DFT code can't add it with our PAW files that hold 4f electrons in the core."], "caution": "Some of these results are doubtful; see the notes after them.", "values": {"sites": {"Sb1": {"isomer_shift_mm_per_s": -1.11, "quadrupole_coupling_mm_per_s": 15.77, "Vzz_1e21_V_per_m2": -36.0, "asymmetry": 0, "Vzz_axis": "along c"}, "Sb2": {"isomer_shift_mm_per_s": 1.51, "quadrupole_coupling_mm_per_s": -1.65, "Vzz_1e21_V_per_m2": 3.75, "asymmetry": 0, "Vzz_axis": "along c"}}, "mean_isomer_shift_mm_per_s": 0.2}, "structure": {"origin_choice": 2, "cell": {"a": 4.29, "c": 10.218}, "sites": [["Sm", "2c", 0.25, 0.25, 0.2519], ["Cu", "2a", 0.75, 0.25, 0], ["Sb", "2b", 0.75, 0.25, 0.5], ["Sb", "2c", 0.25, 0.25, 0.8472]], "relaxed_in": "r²SCAN", "starting_structure": "a calculated one from the Materials Project"}, "ground_state": {"method": "r²SCAN", "program": "our DFT code", "energy_above_hull_meV_per_atom": 0, "magnetic_order_without_4f_moments": "none"}, "notes_on_the_results": {"notes": ["At Sb2, a coarser mesh of k-points changes the quadrupole coupling by 0.18 mm/s.", "By Löwdin's projections, Sb1's valence shell holds 1.66 s and 3.40 p electrons, of which the p orbital along the axis of Vzz holds 1.39 electrons, and the two across it 1.01 each on average; Sb2's valence shell holds 1.57 s and 3.98 p electrons, of which the p orbital along the axis of Vzz holds 1.34 electrons, and the two across it 1.32 each on average. These counts move charge from anions to cations, so they compare only between sites with like neighbours, and to about 0.03 electron. In our tests such counts followed large changes of a gradient, but not always those of about 10%. In a few test crystals an s electron was worth about −19 mm/s of shift, and a p electron +1.", "The remaining notes are on the crystal's structure and ground state.", "Learned potentials relaxed some other structures of this formula and put them higher, and DFT didn't calculate them, so one may still be lower."]}, "run_times": {"this_property": ["Our DFT code, r²SCAN single point with electric field gradients (8 atoms, 2,250 k-points): 16 s on 16 vCPUs (AMD EPYC).", "Our DFT code, r²SCAN single point with electric field gradients (8 atoms, 968 k-points): 26 s on 4 vCPUs (AMD EPYC).", "Our DFT code, r²SCAN single point (8 atoms, 486 k-points): 27 s on 4 vCPUs (AMD EPYC).", "Together these used 7.8 vCPU-minutes."]}}